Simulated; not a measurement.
{"material": "amorphous Ti₀.₇Hf₀.₃O₂ on Si", "family": "amorphous insulators on silicon, germanium and other cubic channels", "design": {"channel": "Si", "host": "Ti", "guest": "Hf", "share": 0.3, "nitrogen": 0}, "what": "one periodic stack of amorphous Ti₀.₇Hf₀.₃O₂ and Si(001), with two interfaces", "formula": "Hf11Ti26O90Si88", "method": "A stack is periodic, with two abrupt interfaces on Si(001), and has no native oxide, interlayer, hydrogen or fixed charge. The insulator has just enough extra anions to take the electrons of the faces' cut bonds. The insulator was melted and quenched between the faces by the learned potential PET-MAD, with every mass set to 25 u, under restraints that keep the channel whole, its back bonds free of anions, the anions apart and the film unpolarised. Then r²SCAN relaxed it for up to about eight steps at one k-point, with the channel's inner planes held, and lined up the two sides by the potentials at their atoms. The insulator's edges are medians over 6 cells of the glass alone, which PET-MAD quenched and r²SCAN relaxed. They are from PBE0 with 1/ε∞ of exact exchange, in one snapshot of PET-MAD's zero-point and 300 K vibrations. The channel's edges are HSE06's at r²SCAN's lattice, with the valence edge raised as spin–orbit coupling raises r²SCAN's. The code is our DFT code, but for the channel's lattice and spin–orbit shift and the glass's ε∞, which are VASP's.", "check_against_measurements": {"summary": "This method failed its check, against internal photoemission from one group on 12 channels and photoemission from seven groups on silicon. Between channels, a change in the insulator's conduction edge over the channel's valence edge was 0.68 eV off (root mean square), where 0.5 was allowed and predicting no change gives 0.70. A change of insulator was 0.69 eV off for electrons, against 0.64, and 0.87 for holes, against 0.92. Without silica, both were about twice as far off as predicting no change. Against internal photoemission, the conduction edges of insulators other than silica lay 0.5 eV too low on silicon, on average, and 0.5 eV too high on germanium. Barriers for holes were 0.7 eV too high on average, and Al₂O₃'s and HfO₂'s on silicon 0.9 to 2.3 eV too high. Nine of the alloy channels weren't compared, SiGe among them. The channel's gap, which the barrier for electrons subtracts, is unchecked, as are the density, the permittivity and the bonds.", "properties": {}}, "caveats": ["The potential feels no long-range field, and it sets where the ions near the interface end up, and so the interface's dipole. Melting eight pairs again in r²SCAN moved their mean barriers by up to 0.7 eV, and the standard errors leave that out.", "A stack has a gap if r²SCAN gives it over 0.3 eV at its one k-point. The others are averaged in, and the mean is unsound if they are the majority.", "By our own rule, a cell is partly crystallised if its cations' strongest Bragg peak is over half a perfect crystal's. Glassy ones have 0.15 to 0.4 of it, and some lie between.", "The hybrid's gaps of these glasses can miss those of real films by about 2 eV either way. Silica's is 9.9 eV against a measured 8.9 (Afanas'ev and Stesmans, 2000)."], "against_photoemission": "This very pair wasn't compared. In the check's TiO₂ on Si, the barrier for holes is 1.13 eV above one group's measured value. This design may miss by another amount.", "this_stack": {"electron_barrier_ev": -0.048, "hole_barrier_ev": 3.849, "r2scan_gap_at_one_k_point_ev": 0.055}, "mean_of_all_stacks": {"electron_barrier_ev": 0.299, "hole_barrier_ev": 3.501, "percent_with_a_gap": 60.0}, "partly_crystallised": false, "strongest_bragg_peak_of_the_cations": 0.296, "mean_atom_of_the_channel_faces": {"bonds_to_insulator_anions": 2.062, "bonds_to_insulator_cations": 0.0, "bonds_along_the_face": 0.0, "share_with_under_four_bonds": 0.0}, "largest_force_left_ev_angstrom": 0.067, "quench_ps": 14.7, "structure_from_learned_potential": {"lattice_angstrom": [[10.88, 0.0, 0.0], [0.0, 10.88, 0.0], [0.0, 0.0, 30.238]], "sites_fractional": [["Si", 0.0237, 0.0277, 0.4515], ["Si", 0.2117, 0.2502, 0.4514], ["Si", 0.9745, 0.4774, 0.4439], ["Si", 0.285, 0.7574, 0.4568], ["Si", 0.4701, 0.9881, 0.4595], ["Si", 0.7728, 0.272, 0.4472], ["Si", 0.5251, 0.5178, 0.4491], ["Si", 0.7235, 0.7306, 0.4507], ["Si", 0.1151, 0.3738, 0.3988], ["Si", 0.3672, 0.1315, 0.4115], ["Si", 0.1318, 0.8707, 0.4119], ["Si", 0.3804, 0.6255, 0.4051], ["Si", 0.6269, 0.3749, 0.4037], ["Si", 0.8779, 0.124, 0.4045], ["Si", 0.6163, 0.8822, 0.4097], ["Si", 0.8685, 0.629, 0.4046], ["Si", 0.9956, 0.2453, 0.3568], ["Si", 0.2503, 0.0001, 0.3632], ["Si", 0.003, 0.7531, 0.3626], ["Si", 0.2511, 0.5016, 0.3602], ["Si", 0.496, 0.2472, 0.3622], ["Si", 0.7471, 0.9981, 0.362], ["Si", 0.5021, 0.7537, 0.3605], ["Si", 0.7494, 0.5014, 0.3588], ["Si", 0.125, 0.125, 0.3148], ["Si", 0.375, 0.375, 0.3148], ["Si", 0.125, 0.625, 0.3148], ["Si", 0.375, 0.875, 0.3148], ["Si", 0.625, 0.125, 0.3148], ["Si", 0.875, 0.375, 0.3148], ["Si", 0.625, 0.625, 0.3148], ["Si", 0.875, 0.875, 0.3148], ["Si", 0.0, 0.0, 0.2699], ["Si", 0.25, 0.25, 0.2699], ["Si", 0.0, 0.5, 0.2699], ["Si", 0.25, 0.75, 0.2699], ["Si", 0.5, 0.0, 0.2699], ["Si", 0.75, 0.25, 0.2699], ["Si", 0.5, 0.5, 0.2699], ["Si", 0.75, 0.75, 0.2699], ["Si", 0.125, 0.375, 0.2249], ["Si", 0.375, 0.125, 0.2249], ["Si", 0.125, 0.875, 0.2249], ["Si", 0.375, 0.625, 0.2249], ["Si", 0.625, 0.375, 0.2249], ["Si", 0.875, 0.125, 0.2249], ["Si", 0.625, 0.875, 0.2249], ["Si", 0.875, 0.625, 0.2249], ["Si", 0.0, 0.25, 0.1799], ["Si", 0.25, 0.0, 0.1799], ["Si", 0.0, 0.75, 0.1799], ["Si", 0.25, 0.5, 0.1799], ["Si", 0.5, 0.25, 0.1799], ["Si", 0.75, 0.0, 0.1799], ["Si", 0.5, 0.75, 0.1799], ["Si", 0.75, 0.5, 0.1799], ["Si", 0.125, 0.125, 0.1349], ["Si", 0.375, 0.375, 0.1349], ["Si", 0.125, 0.625, 0.1349], ["Si", 0.375, 0.875, 0.1349], ["Si", 0.625, 0.125, 0.1349], ["Si", 0.875, 0.375, 0.1349], ["Si", 0.625, 0.625, 0.1349], ["Si", 0.875, 0.875, 0.1349], ["Si", 0.0013, 0.9962, 0.0906], ["Si", 0.251, 0.2506, 0.0896], ["Si", 0.9976, 0.4956, 0.0886], ["Si", 0.2625, 0.7431, 0.0899], ["Si", 0.5026, 0.9941, 0.0888], ["Si", 0.7538, 0.2464, 0.0887], ["Si", 0.5008, 0.4978, 0.0884], ["Si", 0.7457, 0.7532, 0.0882], ["Si", 0.1207, 0.3652, 0.0428], ["Si", 0.3779, 0.1249, 0.0459], ["Si", 0.1393, 0.8754, 0.0496], ["Si", 0.3838, 0.6213, 0.0398], ["Si", 0.623, 0.3681, 0.044], ["Si", 0.8717, 0.1101, 0.0437], ["Si", 0.6121, 0.8626, 0.0403], ["Si", 0.868, 0.6213, 0.0442], ["Si", 0.0242, 0.2044, 0.0], ["Si", 0.2437, 0.0136, 0.001], ["Si", 0.0288, 0.7305, 0.0109], ["Si", 0.2261, 0.5126, 0.9997], ["Si", 0.5144, 0.2268, 0.9976], ["Si", 0.7185, 0.0112, 0.9974], ["Si", 0.5128, 0.6955, 0.9748], ["Si", 0.7269, 0.5067, 0.9983], ["O", 0.6111, 0.4124, 0.7573], ["O", 0.352, 0.3281, 0.7874], ["O", 0.4526, 0.2768, 0.9515], ["O", 0.716, 0.1996, 0.613], ["O", 0.6253, 0.1755, 0.7989], ["O", 0.3637, 0.4517, 0.869], ["Ti", 0.0373, 0.7817, 0.9124], ["O", 0.6537, 0.7832, 0.837], ["O", 0.5361, 0.5888, 0.5744], ["Ti", 0.3293, 0.2717, 0.6086], ["Hf", 0.2385, 0.5879, 0.8967], ["O", 0.0078, 0.6877, 0.6474], ["Hf", 0.9593, 0.9816, 0.8264], ["O", 0.7913, 0.5584, 0.6121], ["O", 0.2172, 0.2382, 0.8916], ["O", 0.0517, 0.5288, 0.4848], ["Ti", 0.1194, 0.7483, 0.69], ["O", 0.8581, 0.898, 0.7785], ["O", 0.6673, 0.8521, 0.7399], ["O", 0.9851, 0.1463, 0.8508], ["Hf", 0.4042, 0.698, 0.7142], ["O", 0.1787, 0.5161, 0.7542], ["O", 0.3927, 0.6797, 0.9384], ["Hf", 0.4011, 0.8595, 0.9127], ["O", 0.956, 0.9784, 0.4959], ["O", 0.1631, 0.2378, 0.6108], ["O", 0.9169, 0.3659, 0.6182], ["O", 0.7554, 0.0109, 0.8405], ["O", 0.4992, 0.6707, 0.7744], ["Ti", 0.7653, 0.127, 0.6669], ["O", 0.1211, 0.1357, 0.4665], ["O", 0.2465, 0.7954, 0.7442], ["O", 0.7649, 0.622, 0.7524], ["O", 0.0953, 0.4658, 0.6569], ["O", 0.1184, 0.3029, 0.8012], ["Ti", 0.2335, 0.4627, 0.6989], ["O", 0.353, 0.3563, 0.6607], ["O", 0.0455, 0.6154, 0.9041], ["O", 0.3937, 0.8103, 0.8496], ["O", 0.4933, 0.1989, 0.7215], ["O", 0.7766, 0.7855, 0.4969], ["Ti", 0.3701, 0.3031, 0.8982], ["O", 0.8119, 0.798, 0.6794], ["Ti", 0.2402, 0.4406, 0.8087], ["Ti", 0.9764, 0.5407, 0.6163], ["O", 0.3198, 0.0514, 0.7329], ["O", 0.3807, 0.1189, 0.6386], ["O", 0.7642, 0.0973, 0.7361], ["Hf", 0.421, 0.1586, 0.7872], ["O", 0.712, 0.215, 0.4911], ["Ti", 0.1162, 0.6978, 0.7913], ["O", 0.4703, 0.2532, 0.5703], ["Ti", 0.7358, 0.373, 0.6114], ["O", 0.6187, 0.5911, 0.9763], ["Ti", 0.0773, 0.2842, 0.8616], ["Ti", 0.9351, 0.8619, 0.6378], ["O", 0.9333, 0.8891, 0.8816], ["Hf", 0.8855, 0.566, 0.8659], ["O", 0.2539, 0.6413, 0.6775], ["Ti", 0.0507, 0.2956, 0.6502], ["O", 0.622, 0.1251, 0.9864], ["O", 0.2372, 0.6233, 0.8248], ["Hf", 0.7276, 0.86, 0.8973], ["O", 0.5714, 0.8016, 0.9394], ["Hf", 0.5195, 0.3738, 0.6959], ["O", 0.4027, 0.507, 0.7178], ["Ti", 0.6446, 0.56, 0.7859], ["O", 0.0627, 0.0545, 0.7672], ["Ti", 0.6167, 0.1201, 0.8636], ["Ti", 0.6995, 0.9906, 0.7779], ["Ti", 0.2137, 0.9671, 0.7718], ["O", 0.0859, 0.8957, 0.6672], ["Ti", 0.6259, 0.8469, 0.6733], ["O", 0.2328, 0.3445, 0.4923], ["O", 0.8121, 0.6959, 0.9023], ["O", 0.3768, 0.8718, 0.471], ["O", 0.5558, 0.9811, 0.8896], ["O", 0.8615, 0.0116, 0.6431], ["O", 0.6246, 0.623, 0.4642], ["O", 0.9902, 0.8114, 0.9675], ["O", 0.473, 0.457, 0.4954], ["O", 0.3189, 0.9624, 0.9584], ["O", 0.2529, 0.4685, 0.9488], ["Hf", 0.1979, 0.5073, 0.5227], ["O", 0.7346, 0.0111, 0.5511], ["O", 0.1488, 0.3018, 0.7074], ["O", 0.4503, 0.8728, 0.6887], ["O", 0.7864, 0.433, 0.9559], ["O", 0.706, 0.2141, 0.8996], ["O", 0.1265, 0.6257, 0.9939], ["O", 0.6182, 0.0247, 0.6705], ["O", 0.959, 0.2378, 0.9526], ["O", 0.5957, 0.443, 0.6401], ["O", 0.9441, 0.2027, 0.686], ["O", 0.5238, 0.976, 0.79], ["Ti", 0.4919, 0.434, 0.5541], ["O", 0.4599, 0.2011, 0.8581], ["Ti", 0.633, 0.6275, 0.6199], ["O", 0.5642, 0.6716, 0.6784], ["Ti", 0.7193, 0.2641, 0.7544], ["O", 0.2048, 0.7847, 0.9051], ["O", 0.649, 0.7971, 0.6167], ["O", 0.01, 0.7259, 0.7361], ["O", 0.7689, 0.961, 0.9504], ["O", 0.9183, 0.3793, 0.8784], ["Ti", 0.8447, 0.9039, 0.5317], ["Hf", 0.0243, 0.2263, 0.7485], ["Hf", 0.6271, 0.1574, 0.5434], ["O", 0.1376, 0.4489, 0.8603], ["O", 0.5156, 0.0548, 0.5045], ["O", 0.073, 0.5429, 0.5709], ["O", 0.134, 0.1091, 0.986], ["O", 0.869, 0.3053, 0.771], ["O", 0.7229, 0.521, 0.8347], ["O", 0.288, 0.0462, 0.8145], ["Ti", 0.8319, 0.7681, 0.7387], ["O", 0.7057, 0.2912, 0.6929], ["O", 0.928, 0.8392, 0.5795], ["O", 0.1071, 0.8595, 0.8123], ["O", 0.3248, 0.4312, 0.5726], ["Ti", 0.8327, 0.3044, 0.9225], ["Ti", 0.4406, 0.0546, 0.6863], ["Ti", 0.5139, 0.8128, 0.8107], ["O", 0.6675, 0.3715, 0.558], ["O", 0.8739, 0.3762, 0.4619], ["O", 0.9765, 0.6429, 0.8168], ["O", 0.2614, 0.6665, 0.4991]]}, "structure_after_r2scan": {"lattice_angstrom": [[10.88, 0.0, 0.0], [0.0, 10.88, 0.0], [0.0, 0.0, 30.238]], "sites_fractional": [["Si", 0.0241, 0.033, 0.4508], ["Si", 0.213, 0.2534, 0.4508], ["Si", 0.975, 0.4795, 0.4438], ["Si", 0.2854, 0.7633, 0.4551], ["Si", 0.4704, 0.9914, 0.4577], ["Si", 0.7736, 0.2758, 0.4462], ["Si", 0.527, 0.5249, 0.4483], ["Si", 0.7248, 0.7361, 0.4508], ["Si", 0.1161, 0.3772, 0.3988], ["Si", 0.3676, 0.1348, 0.411], ["Si", 0.1307, 0.8741, 0.4119], ["Si", 0.3802, 0.629, 0.4046], ["Si", 0.6264, 0.3781, 0.4038], ["Si", 0.8776, 0.1267, 0.4042], ["Si", 0.6173, 0.8854, 0.4094], ["Si", 0.8699, 0.6329, 0.4053], ["Si", 0.9972, 0.2472, 0.3569], ["Si", 0.2508, 0.0016, 0.3631], ["Si", 0.0039, 0.7546, 0.3624], ["Si", 0.2523, 0.503, 0.3598], ["Si", 0.4973, 0.2488, 0.3619], ["Si", 0.7484, 0.9995, 0.3615], ["Si", 0.5039, 0.7552, 0.3602], ["Si", 0.7512, 0.5035, 0.3592], ["Si", 0.125, 0.125, 0.3148], ["Si", 0.375, 0.375, 0.3148], ["Si", 0.125, 0.625, 0.3148], ["Si", 0.375, 0.875, 0.3148], ["Si", 0.625, 0.125, 0.3148], ["Si", 0.875, 0.375, 0.3148], ["Si", 0.625, 0.625, 0.3148], ["Si", 0.875, 0.875, 0.3148], ["Si", 0.0, 0.0, 0.2699], ["Si", 0.25, 0.25, 0.2699], ["Si", 0.0, 0.5, 0.2699], ["Si", 0.25, 0.75, 0.2699], ["Si", 0.5, 0.0, 0.2699], ["Si", 0.75, 0.25, 0.2699], ["Si", 0.5, 0.5, 0.2699], ["Si", 0.75, 0.75, 0.2699], ["Si", 0.125, 0.375, 0.2249], ["Si", 0.375, 0.125, 0.2249], ["Si", 0.125, 0.875, 0.2249], ["Si", 0.375, 0.625, 0.2249], ["Si", 0.625, 0.375, 0.2249], ["Si", 0.875, 0.125, 0.2249], ["Si", 0.625, 0.875, 0.2249], ["Si", 0.875, 0.625, 0.2249], ["Si", 0.0, 0.25, 0.1799], ["Si", 0.25, 0.0, 0.1799], ["Si", 0.0, 0.75, 0.1799], ["Si", 0.25, 0.5, 0.1799], ["Si", 0.5, 0.25, 0.1799], ["Si", 0.75, 0.0, 0.1799], ["Si", 0.5, 0.75, 0.1799], ["Si", 0.75, 0.5, 0.1799], ["Si", 0.125, 0.125, 0.1349], ["Si", 0.375, 0.375, 0.1349], ["Si", 0.125, 0.625, 0.1349], ["Si", 0.375, 0.875, 0.1349], ["Si", 0.625, 0.125, 0.1349], ["Si", 0.875, 0.375, 0.1349], ["Si", 0.625, 0.625, 0.1349], ["Si", 0.875, 0.875, 0.1349], ["Si", 0.0018, 0.9964, 0.0907], ["Si", 0.25, 0.2522, 0.09], ["Si", 0.9975, 0.4961, 0.0887], ["Si", 0.2625, 0.7426, 0.0901], ["Si", 0.5023, 0.9942, 0.0887], ["Si", 0.7541, 0.247, 0.0891], ["Si", 0.5003, 0.4979, 0.089], ["Si", 0.7451, 0.7539, 0.0881], ["Si", 0.12, 0.3662, 0.0426], ["Si", 0.3786, 0.1284, 0.0468], ["Si", 0.1408, 0.8763, 0.0496], ["Si", 0.3824, 0.619, 0.0402], ["Si", 0.6241, 0.37, 0.0446], ["Si", 0.8724, 0.1122, 0.0438], ["Si", 0.6114, 0.8628, 0.0384], ["Si", 0.8692, 0.6236, 0.0444], ["Si", 0.0252, 0.2061, 0.0009], ["Si", 0.2449, 0.0179, 0.0025], ["Si", 0.0306, 0.7314, 0.0111], ["Si", 0.2261, 0.514, 0.001], ["Si", 0.5164, 0.2291, 0.9987], ["Si", 0.7202, 0.0152, 0.9987], ["Si", 0.5161, 0.7071, 0.9816], ["Si", 0.7259, 0.5122, 0.9999], ["O", 0.6163, 0.4309, 0.7577], ["O", 0.355, 0.341, 0.7886], ["O", 0.4547, 0.2814, 0.9524], ["O", 0.7244, 0.2186, 0.615], ["O", 0.6248, 0.1953, 0.8002], ["O", 0.3658, 0.4615, 0.8697], ["Ti", 0.0434, 0.7941, 0.913], ["O", 0.661, 0.7988, 0.8368], ["O", 0.5393, 0.5982, 0.5757], ["Ti", 0.3341, 0.2863, 0.6092], ["Hf", 0.2442, 0.5982, 0.9001], ["O", 0.0136, 0.7024, 0.6473], ["Hf", 0.9622, 0.9913, 0.8271], ["O", 0.797, 0.5748, 0.6104], ["O", 0.2215, 0.2488, 0.8926], ["O", 0.0517, 0.5285, 0.4856], ["Ti", 0.1248, 0.7619, 0.6888], ["O", 0.8648, 0.9082, 0.7782], ["O", 0.6768, 0.8651, 0.7384], ["O", 0.9942, 0.1561, 0.8506], ["Hf", 0.4099, 0.7134, 0.7148], ["O", 0.1855, 0.5346, 0.7563], ["O", 0.3944, 0.6929, 0.9427], ["Hf", 0.4047, 0.8669, 0.9153], ["O", 0.9549, 0.9873, 0.4959], ["O", 0.1683, 0.2537, 0.6128], ["O", 0.9245, 0.381, 0.6175], ["O", 0.7623, 0.0305, 0.8377], ["O", 0.507, 0.6889, 0.7747], ["Ti", 0.7723, 0.1446, 0.6678], ["O", 0.1216, 0.1401, 0.4664], ["O", 0.2569, 0.8093, 0.7462], ["O", 0.7729, 0.6353, 0.7514], ["O", 0.0973, 0.4825, 0.6593], ["O", 0.123, 0.3177, 0.8029], ["Ti", 0.239, 0.478, 0.7009], ["O", 0.3611, 0.3726, 0.6605], ["O", 0.0505, 0.6284, 0.9042], ["O", 0.3987, 0.8212, 0.8513], ["O", 0.4944, 0.215, 0.7222], ["O", 0.7776, 0.7935, 0.497], ["Ti", 0.3744, 0.312, 0.8995], ["O", 0.8195, 0.8113, 0.6783], ["Ti", 0.2456, 0.4543, 0.8116], ["Ti", 0.9831, 0.5536, 0.6158], ["O", 0.3256, 0.0639, 0.7342], ["O", 0.3867, 0.1328, 0.6399], ["O", 0.772, 0.1127, 0.7386], ["Hf", 0.4253, 0.173, 0.788], ["O", 0.7131, 0.2199, 0.4907], ["Ti", 0.1246, 0.7087, 0.7921], ["O", 0.4759, 0.2646, 0.571], ["Ti", 0.7437, 0.3904, 0.6085], ["O", 0.6195, 0.5977, 0.9777], ["Ti", 0.0808, 0.2956, 0.8635], ["Ti", 0.942, 0.8775, 0.6373], ["O", 0.9364, 0.8958, 0.8812], ["Hf", 0.893, 0.575, 0.8661], ["O", 0.261, 0.6568, 0.6782], ["Ti", 0.0563, 0.3135, 0.6518], ["O", 0.6221, 0.1269, 0.9858], ["O", 0.2419, 0.6363, 0.8278], ["Hf", 0.726, 0.8606, 0.9012], ["O", 0.5763, 0.8056, 0.9397], ["Hf", 0.5265, 0.3886, 0.6965], ["O", 0.4091, 0.5223, 0.7186], ["Ti", 0.6516, 0.5779, 0.7856], ["O", 0.068, 0.0691, 0.7674], ["Ti", 0.622, 0.1293, 0.8641], ["Ti", 0.7072, 0.0012, 0.7772], ["Ti", 0.2186, 0.9803, 0.773], ["O", 0.0941, 0.91, 0.6659], ["Ti", 0.6317, 0.8615, 0.673], ["O", 0.237, 0.347, 0.492], ["O", 0.8133, 0.6991, 0.9026], ["O", 0.3773, 0.8763, 0.4706], ["O", 0.5629, 0.9894, 0.8895], ["O", 0.8691, 0.0273, 0.6451], ["O", 0.6264, 0.6283, 0.4647], ["O", 0.9902, 0.8138, 0.9678], ["O", 0.4725, 0.4659, 0.495], ["O", 0.3248, 0.9724, 0.9598], ["O", 0.2576, 0.4736, 0.9495], ["Hf", 0.201, 0.5123, 0.5209], ["O", 0.735, 0.0209, 0.5522], ["O", 0.1549, 0.3188, 0.7096], ["O", 0.4569, 0.8873, 0.6885], ["O", 0.7873, 0.4396, 0.9568], ["O", 0.7111, 0.2227, 0.9002], ["O", 0.1271, 0.6276, 0.9922], ["O", 0.6247, 0.0402, 0.672], ["O", 0.9631, 0.2433, 0.9526], ["O", 0.6091, 0.4559, 0.6417], ["O", 0.949, 0.2221, 0.6876], ["O", 0.5315, 0.9895, 0.7897], ["Ti", 0.4954, 0.4446, 0.5533], ["O", 0.4634, 0.2112, 0.8592], ["Ti", 0.6384, 0.6413, 0.62], ["O", 0.5707, 0.6867, 0.6783], ["Ti", 0.7243, 0.2801, 0.7574], ["O", 0.2112, 0.7962, 0.907], ["O", 0.6551, 0.8107, 0.6164], ["O", 0.018, 0.7417, 0.7361], ["O", 0.7736, 0.9664, 0.9514], ["O", 0.922, 0.3893, 0.8793], ["Ti", 0.8446, 0.9134, 0.5315], ["Hf", 0.0296, 0.2416, 0.7502], ["Hf", 0.625, 0.1618, 0.5414], ["O", 0.1413, 0.4606, 0.862], ["O", 0.5162, 0.0598, 0.503], ["O", 0.0825, 0.5532, 0.5714], ["O", 0.1335, 0.1098, 0.9859], ["O", 0.8751, 0.3211, 0.773], ["O", 0.7303, 0.5361, 0.8338], ["O", 0.2929, 0.06, 0.8156], ["Ti", 0.8412, 0.7806, 0.7376], ["O", 0.7084, 0.3023, 0.6964], ["O", 0.9318, 0.8528, 0.5793], ["O", 0.112, 0.8722, 0.8126], ["O", 0.3289, 0.4398, 0.5721], ["Ti", 0.8369, 0.3129, 0.924], ["Ti", 0.447, 0.0693, 0.6876], ["Ti", 0.5179, 0.8283, 0.8126], ["O", 0.6707, 0.3842, 0.5562], ["O", 0.8753, 0.3779, 0.4618], ["O", 0.9839, 0.6528, 0.8167], ["O", 0.2607, 0.6721, 0.4975]]}, "definitions": "The barrier for holes is the channel's valence edge less the insulator's, and that for electrons is the insulator's conduction edge less the channel's. By our own rule, the glass's valence edge passes over one filled level for every 20 anions, which in oxides usually puts it 0.2 to 0.7 eV under the highest, and with nitrogen can put it further. Its conduction edge passes over up to as many empty levels that are spread over fewer than ten atoms.", "run_times": ["r²SCAN and HSE06 on the channel's crystal in our DFT code (8 atoms): 26 s on 16 vCPUs (Intel Xeon).", "melt, quench and vibrations of the glass with PET-MAD, 6 runs (102 atoms): 1,561 to 2,541 s each on 4 vCPUs (AMD EPYC).", "r²SCAN relaxation of the glass in our DFT code, 6 runs (102 atoms): 176 to 588 s each on 16 vCPUs (AMD EPYC).", "levels of the glass in our DFT code, once with HSE06 and twice with dielectric-dependent PBE0, 6 runs (102 atoms): 340 to 670 s each on 16 vCPUs (AMD EPYC).", "melt and quench of the insulator on the channel with PET-MAD, 10 runs (215 atoms): 969 to 2,404 s each on 16 vCPUs (AMD EPYC).", "r²SCAN relaxation of the stack in our DFT code, 10 runs (215 atoms): 167 to 380 s each on 16 vCPUs (AMD EPYC, Intel Xeon)."]}